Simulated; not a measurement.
{"formula": "GdCuAl2", "space_group": "Cmmm", "property": "Mössbauer parameters", "of": {"nucleus": "155Gd"}, "method": {"name": "r²SCAN", "program": "dft", "known_error": "In our tests its isomer shifts missed 17 measured ones by 0.02 mm/s on average, of a range of 0.7."}, "notes": ["The parameters are for atoms at rest. Velocities are for the γ ray of 86.5 keV. The coupling is eQVzz, for the ground level's tabulated quadrupole moment Q of +1270 mb (Stone, IAEA, INDC(NDS)-0833, 2021).", "The isomer shift is against a source in SmPd₃, from the density at the nucleus by a straight line that is fitted to the measured shifts of 17 sites. Thirteen of those sites are in closely related silicides, and none is in an oxide. In our tests on three metals, Vzz was 0.4 to 1.6 times the measured one.", "Spin–orbit coupling is left out, which can move the gradients at and beside Gd. In our tests it moved some heavy elements' by next to nothing, and Bi's in Bi₂Se₃ by over half.", "The gradients are those of the magnetic state, whose order, uneven filling of the orbitals or slight distortion can give a site a gradient or an asymmetry that the structure's symmetry forbids.", "The remaining notes are on the crystal's structure and ground state.", "r²SCAN can choose the wrong magnetic order in a metal."], "structure": {"cell": {"a": 4.235, "b": 17.772, "c": 4.083}, "sites": [["Gd", "4i", 0, 0.3576, 0], ["Cu", "4j", 0, 0.0764, 0.5], ["Al", "2a", 0, 0, 0], ["Al", "2c", 0.5, 0, 0.5], ["Al", "4j", 0, 0.2107, 0.5]], "relaxed_in": "r²SCAN", "starting_structure": "a calculated one from the Open Quantum Materials Database"}, "values": {"sites": {"Gd": {"isomer_shift_mm_per_s": 0.48, "quadrupole_coupling_mm_per_s": 2.23, "Vzz_1e21_V_per_m2": 5.06, "asymmetry": 0.4, "Vzz_axis": "along b"}}}, "ground_state": {"method": "r²SCAN", "program": "dft", "energy_above_hull_meV_per_atom": 44, "magnetic_order": "antiferromagnetic"}, "notes_on_the_results": {"notes": ["No hyperfine field is given, since in our tests at Eu and Gd its contact part was 3 to 8 times the whole measured field.", "The remaining notes are on the crystal's structure and ground state.", "Another structure of this formula, one built by analogy with a form of PrAgAl₂, in space group R-3m, lies 31 meV per atom below the crystal."]}, "run_times": {"this_property": ["r²SCAN single point with electric field gradients, 2 runs (16 atoms, spin-polarised): 65 s (270 k-points) and 80 s (600 k-points) on 16 vCPUs (Intel Xeon)."]}}